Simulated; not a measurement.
{"formula": "Ta6Nb3Zn", "space_group": "P2_1/m", "property": "relaxed structure and formation energy", "method": {"name": "r²SCAN", "program": "dft", "known_error": "On alloys and other crystals with few anions or none in our tests, it missed measured formation enthalpies by 0.05 eV per atom and volumes by 1.5% on average. Its competing phases and elements may have used any of our builds. Put on one zero, their energies agreed within 0.13 meV per atom in nine of ten, but about one magnetic run in fifty ended in another state."}, "notes": ["A learned potential took the relaxation's first steps, and DFT finished it. No distortion of lower symmetry was looked for, except any that an order of spins or orbitals brings, so the crystal may be unstable against one.", "The values with spin–orbit coupling rest on a further run, with no atom moved. All the others leave it out.", "The hull is built from a list of measured and predicted phases of these elements, in the same method. Most of those were relaxed by a learned potential and then loosely by DFT, which in a few left the potential's cell as it was.", "In our tests the cohesive energies of 22 transition metals missed by 0.4 eV per atom on average, and a compound carries its elements' errors in proportion.", "The states at the Fermi level are averaged over about 0.1 eV.", "A label such as Ta1 counts that element's sites, in the structure's order.", "The formation energy is relative to bcc Ta, bcc Nb and hcp Zn.", "Our list of phases has no other structure of this formula, so none was compared."], "structure": {"cell": {"a": 7.959, "b": 4.705, "c": 9.865, "beta": 107.2}, "sites": [["Ta", "2e", 0.0408, 0.25, 0.3945], ["Ta", "2e", 0.2617, 0.25, 0.9985], ["Ta", "2e", 0.3458, 0.25, 0.2965], ["Ta", "2e", 0.4509, 0.25, 0.5918], ["Ta", "2e", 0.6417, 0.25, 0.1885], ["Ta", "2e", 0.8682, 0.25, 0.8013], ["Nb", "2e", 0.1631, 0.25, 0.7032], ["Nb", "2e", 0.7478, 0.25, 0.4992], ["Nb", "2e", 0.9415, 0.25, 0.0953], ["Zn", "2e", 0.5612, 0.25, 0.8846]], "relaxed_in": "r²SCAN", "before_relaxation": {"source": "a calculated one from the Alexandria database", "space_group": "P2_1/m", "cell": {"a": 8.026, "b": 4.727, "c": 9.906, "beta": 107.24}, "sites": [["Ta", "2e", 0.0418, 0.25, 0.3951], ["Ta", "2e", 0.2607, 0.25, 0.9987], ["Ta", "2e", 0.3465, 0.25, 0.2973], ["Ta", "2e", 0.4504, 0.25, 0.5927], ["Ta", "2e", 0.6425, 0.25, 0.1899], ["Ta", "2e", 0.8666, 0.25, 0.8013], ["Nb", "2e", 0.1615, 0.25, 0.7025], ["Nb", "2e", 0.7477, 0.25, 0.498], ["Nb", "2e", 0.9423, 0.25, 0.0956], ["Zn", "2e", 0.5601, 0.25, 0.8862]]}}, "values": {"formation_energy_eV_per_atom": 0.007, "energy_above_hull_meV_per_atom": 51, "cohesive_energy_eV_per_atom": 6.84, "band_gap_eV": 0.0, "states_at_fermi_level_per_eV_per_atom": 0.98, "unenhanced_sommerfeld_coefficient_mJ_per_K2_per_mol_of_atoms": 2.31, "density_g_per_cm3": 13.46, "volume_Å3_per_atom": 17.64, "magnetic_order": "none", "formation_energy_with_spin_orbit_eV_per_atom": 0.006, "band_gap_with_spin_orbit_eV": 0.0, "states_at_fermi_level_with_spin_orbit_per_eV_per_atom": 1.0, "dimensions_of_bonding": 3, "is_polar": false, "nearest_neighbours_Å": {"Ta–Zn": 2.76, "Ta–Nb": 2.77, "Ta–Ta": 2.78}, "neighbours": {"Ta1": "7 Nb at 2.82 to 2.91 Å and 7 Ta (1 at 2.87 and 6 at 3.22 to 3.33 Å)", "Ta2 and Ta5": "4 Nb at 2.78 to 2.97 Å, 3 Zn at 2.81 to 2.92 Å and 7 Ta at 2.82 to 3.42 Å", "Ta3": "8 Ta at 2.78 to 2.90 Å, 2 Zn at 3.17 Å and 4 Nb (1 at 3.23, 1 at 3.24 and 2 at 3.32 Å)", "Ta4": "1 Zn at 2.76 Å, 4 Nb (1 at 2.77, 1 at 2.82 and 2 at 2.83 Å) and 9 Ta at 2.78 to 3.42 Å", "Ta6": "5 Nb at 2.78 to 2.85 Å, 1 Zn at 2.80 Å and 8 Ta at 2.90 to 3.42 Å", "Nb1": "8 Ta at 2.78 to 2.91 Å, 1 Zn at 3.14 Å and 5 Nb (2 at 3.30, 1 at 3.32 and 2 at 3.34 Å)", "Nb2": "11 Ta at 2.77 to 3.32 Å and 3 Nb (2 at 3.30 and 1 at 3.32 Å)", "Nb3": "9 Ta at 2.78 to 3.24 Å, 1 Zn at 3.12 Å and 4 Nb (2 at 3.31 and 2 at 3.34 Å)", "Zn": "10 Ta at 2.76 to 3.17 Å and 2 Nb at 3.12 and 3.14 Å"}, "shortest_distances_of_other_pairs_Å": {"Zn–Zn": 3.6}, "lowest_mixture_of_other_formulas": [{"formula": "Ta", "space_group": "P-42_1m", "share_of_atoms": 0.457, "formation_energy_eV_per_atom": -0.01, "lies_below_the_elements_reference": true, "structure_is_from": "the Materials Project"}, {"formula": "Ta2Nb3", "space_group": "C2/m", "share_of_atoms": 0.357, "formation_energy_eV_per_atom": -0.005, "structure_is_by_analogy": true}, {"formula": "Nb6Zn7", "space_group": "R-3m", "share_of_atoms": 0.186, "formation_energy_eV_per_atom": -0.204, "structure_is_from": "the Materials Project"}], "energy_above_that_mixture_meV_per_atom": 51}, "notes_on_the_results": {"notes": ["No lower state came from starting with parallel or opposed spins."]}, "run_times": {"relaxation_and_ground_state": ["The learned potential PET-MAD, first guess at the structure, which DFT may not use (20 atoms): 12 s on 4 vCPUs (Intel Xeon).", "r²SCAN single point (20 atoms, 32 k-points, spin-polarised): 43 s on 4 vCPUs (Intel Xeon).", "r²SCAN single point, 20 runs: from 7 s (20 atoms, 100 k-points, light settings) to 83 s (20 atoms, 96 k-points, spin-polarised, light settings) on 16 vCPUs, summing to 8.1 min.", "r²SCAN relaxation (20 atoms, 120 k-points, 6 steps): 17 s on 16 vCPUs (AMD EPYC).", "r²SCAN single point with band energies (20 atoms, 140 k-points, bands at 208 k-points): 20 s on 16 vCPUs (AMD EPYC).", "r²SCAN single point with density of states (20 atoms, 48 k-points, 384-point k-mesh for the density of states): 32 s on 16 vCPUs (Intel Xeon).", "r²SCAN+SOC single point with density of states (20 atoms, 48 k-points, 384-point k-mesh for the density of states): 1.7 min on 16 vCPUs (Intel Xeon).", "Together these used 3.0 vCPU-hours."]}}